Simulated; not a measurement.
{"formula": "LaPtIn", "space_group": "Pnma", "property": "relaxed structure and formation energy", "method": {"name": "r²SCAN", "program": "our DFT code", "known_error": "On alloys and other crystals with few anions or none in our tests, it missed measured formation enthalpies by 0.05 eV per atom and volumes by 1.5% on average. Its competing phases and elements may have used any of our builds. Put on one zero, their energies agreed within 0.13 meV per atom in nine of ten, but about one magnetic run in fifty ended in another state."}, "notes": ["A learned potential took the relaxation's first steps, and DFT finished it. No distortion of lower symmetry was looked for, except any that an order of spins or orbitals brings, so the crystal may be unstable against one.", "The values with spin–orbit coupling rest on a further run, with no atom moved. All the others leave it out. In our tests on six compounds, our DFT code and VASP differed by 0.01 eV per atom on average in the coupling's effect on the formation energy.", "The hull is built from a list of measured and predicted phases of these elements, in the same method. Most of those were relaxed by a learned potential and then loosely by DFT, which in a few left the potential's cell as it was.", "In our tests the cohesive energies of 22 transition metals missed by 0.4 eV per atom on average, and a compound carries its elements' errors in proportion.", "The states at the Fermi level are averaged over about 0.1 eV.", "The formation energy is relative to double hcp La, fcc Pt and tetragonal In."], "structure": {"cell": {"a": 7.359, "b": 4.63, "c": 8.433}, "sites": [["La", "4c", 0.0377, 0.25, 0.1808], ["Pt", "4c", 0.2582, 0.25, 0.8839], ["In", "4c", 0.1427, 0.25, 0.5643]], "relaxed_in": "r²SCAN", "before_relaxation": {"source": "a calculated one from the Alexandria database", "space_group": "Pnma", "cell": {"a": 7.349, "b": 4.632, "c": 8.527}, "sites": [["La", "4c", 0.0358, 0.25, 0.1822], ["Pt", "4c", 0.2547, 0.25, 0.8847], ["In", "4c", 0.1448, 0.25, 0.5646]]}}, "values": {"formation_energy_eV_per_atom": -1.087, "energy_above_hull_meV_per_atom": 17, "cohesive_energy_eV_per_atom": 5.09, "band_gap_eV": 0.0, "states_at_fermi_level_per_eV_per_atom": 0.5, "unenhanced_sommerfeld_coefficient_mJ_per_K2_per_mol_of_atoms": 1.19, "density_g_per_cm3": 10.38, "volume_Å3_per_atom": 23.94, "magnetic_order": "none", "formation_energy_with_spin_orbit_eV_per_atom": -1.073, "band_gap_with_spin_orbit_eV": 0.0, "states_at_fermi_level_with_spin_orbit_per_eV_per_atom": 0.49, "dimensions_of_bonding": 3, "is_polar": false, "nearest_neighbours_Å": {"Pt–In": 2.83, "La–Pt": 2.98}, "neighbours": {"La": "5 Pt (1 at 2.98, 2 at 3.22 and 2 at 3.25 Å), 6 In at 3.33 to 3.57 Å and 4 La (2 at 3.86 and 2 at 3.87 Å)", "Pt": "4 In (1 at 2.83 and 3 at 2.86 Å) and 5 La (1 at 2.98, 2 at 3.22 and 2 at 3.25 Å)", "In": "4 Pt (1 at 2.83 and 3 at 2.86 Å), 2 In at 3.31 Å and 6 La at 3.33 to 3.57 Å [distorted cuboctahedron]"}, "lowest_mixture_of_other_formulas": [{"formula": "La2Pt2In", "space_group": "P4/mbm", "share_of_atoms": 0.556, "formation_energy_eV_per_atom": -1.161, "structure_is_by_analogy": true}, {"formula": "LaPtIn2", "space_group": "Cmcm", "share_of_atoms": 0.444, "formation_energy_eV_per_atom": -0.896, "structure_is_by_analogy": true}], "energy_above_that_mixture_meV_per_atom": -44}, "measured": ["Measured on LaInPt (P-62m): Sommerfeld coefficient 2.45 mJ/(K² mol of atoms) (at a low temperature, from the heat capacity, on a polycrystal).", "Measured on LaInPt (P-62m): band gap 0 eV (a metal, no gap)."], "notes_on_the_results": {"notes": ["The crystal lies 17 meV per atom above another structure of this formula, one from the Materials Project in space group P-62m. That structure has a formation energy of −1.104 eV per atom and 24.0 Å³ per atom, and is listed with 9 atoms in its primitive cell. On its own mesh of k-points, that structure's gap is zero in r²SCAN. The Materials Project or the COD lists a sample in that space group.", "The relaxed crystal is itself among the listed phases, one built by analogy with a form of LaPtAl.", "No lower state came from starting with parallel or opposed spins."]}, "run_times": {"relaxation_and_ground_state": ["The learned potential PET-MAD, first guess at the structure, which DFT may not use (12 atoms): 9 s on 4 vCPUs (AMD EPYC).", "Our DFT code, r²SCAN single point, 8 runs (12 atoms): from 17 s (128 k-points, light settings) to 57 s (120 k-points, spin-polarised, light settings) on 4 vCPUs (Intel Xeon), summing to 4.7 min.", "Our DFT code, r²SCAN single point, 4 runs: from 12 s (12 atoms, 120 k-points, spin-polarised, light settings) to 41 s (24 atoms, 64 k-points, spin-polarised, light settings) on 16 vCPUs (Intel Xeon), summing to 1.7 min.", "Our DFT code, r²SCAN relaxation (12 atoms, 144 k-points, 8 steps): 20 s on 16 vCPUs (Intel Xeon).", "Our DFT code, r²SCAN single point with band energies (12 atoms, 168 k-points, bands at 160 k-points): 13 s on 16 vCPUs (Intel Xeon).", "Our DFT code, r²SCAN single point with density of states (12 atoms, 72 k-points, 576-point k-mesh for the density of states): 16 s on 16 vCPUs (Intel Xeon).", "Our DFT code, r²SCAN+SOC single point with density of states (12 atoms, 72 k-points, 576-point k-mesh for the density of states): 1.7 min on 16 vCPUs (Intel Xeon).", "Together these used 86 vCPU-minutes."]}}